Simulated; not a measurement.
{"formula": "Pb2Se5", "space_group": "P1", "property": "orbital make-up of the electronic states", "method": {"name": "r²SCAN+rVV10, with Löwdin's projections of the states", "program": "our DFT code", "known_error": "In our tests on 61 crystals, our DFT code and VASP agreed within 0.05 eV on a centre and 1 point on a share nine times in ten, but another choice of orbitals often changes a share by 10 to 60% of itself, and typically moves a centre by 0.1 eV, or by 0.3 for an early metal's d and 0.7 for a metal's p."}, "notes": ["Our DFT code projects the states on free atoms' orbitals, made orthogonal by Löwdin's method, and our own script averages over energy, so counts and shares are approximate.", "A shell's centre is the mean energy of the middle 80% of its filled states, over all its element's atoms, and its marks are the means around their 10% and 90% points. Its count includes its share of the bonds, so a formally empty shell has one too.", "Energies are from the valence-band top, and states are counted down to −17 eV. A shell may have gaps between its marks, so its centre is a mean and needn't be a level. Weight in a distant band can pull a mark far out, and the centre too.", "The shares of the highest filled and the lowest empty state are means over any states that are degenerate with them. Those within 0.3 eV can differ, since a flatter band nearby can outweigh that state.", "The rest of the states lies in shells that aren't named, such as most elements' outer s, or in no orbital, as between the atoms.", "These states are calculated without spin–orbit coupling, which would split Pb 6p and Se 4p, and could mix or swap the make-up of the band edges.", "The remaining notes are on the crystal's structure and ground state.", "The ground state's two gaps alone don't show whether spin–orbit coupling has inverted the bands.", "Without spin–orbit coupling, the gap in r²SCAN+rVV10 of a compound of Pb, Bi or Po can be far wider than the real one, as it is in PbTe and Bi₂Te₃."], "caution": "The crystal's structure or ground state is in some doubt; see the notes after the results.", "structure": {"cell": {"a": 5.412, "b": 6.06, "c": 6.213, "alpha": 95.35, "beta": 94.67, "gamma": 106.42}, "sites": [["Pb", "1a", 0, 0, 0], ["Pb", "1a", 0.2205, 0.483, 0.4666], ["Se", "1a", -0.0156, -0.0627, 0.4948], ["Se", "1a", 0.1411, 0.5626, 0.99], ["Se", "1a", 0.5566, 0.5569, 0.8929], ["Se", "1a", 0.5732, 0.246, 0.2475], ["Se", "1a", 0.5778, 1.0054, 0.5402]], "relaxed_in": "r²SCAN+rVV10", "starting_structure": "a calculated one from the Alexandria database"}, "values": {"filled_shells": {"Pb 6s": {"electrons_per_atom": 2.0, "centre_eV": -7.75, "lower_mark_eV": -9.5, "upper_mark_eV": -2.5}, "Pb 6p": {"electrons_per_atom": 1.6, "centre_eV": null, "lower_mark_eV": null, "upper_mark_eV": -1.2}, "Se 4p": {"electrons_per_atom": 4.3, "centre_eV": -3.06, "lower_mark_eV": -6.8, "upper_mark_eV": -0.9}}, "shares_within_0.3_eV_of_the_valence_band_top_percent": {"Se 4p": 88, "Pb 6s": 5, "Pb 6p": 5, "the rest": 2}, "shares_within_0.3_eV_of_the_conduction_band_bottom_percent": {"Se 4p": 76, "Pb 6p": 10, "Pb 6s": 1, "the rest": 14}, "shares_of_the_highest_filled_state_percent": {"Se 4p": 90, "Pb 6s": 5, "Pb 6p": 3, "the rest": 1}, "shares_of_the_lowest_empty_state_percent": {"Se 4p": 74, "Pb 6p": 11, "the rest": 15}}, "ground_state": {"method": "r²SCAN+rVV10", "program": "our DFT code", "energy_above_hull_meV_per_atom": 88, "magnetic_order": "none"}, "notes_on_the_results": {"notes": ["Part of Pb 6p lies far down, among the s bands, which pull its lower mark down to −13.0 eV, and can pull its centre too, which comes out at −4.07 eV, so neither is given as a value.", "The remaining notes are on the crystal's structure and ground state.", "The crystal's relaxation moved far from the starting structure."]}, "run_times": {"this_property": ["Our DFT code, r²SCAN+rVV10 single point with density of states (7 atoms, 150 k-points, 990-point k-mesh for the density of states): 54 s on 16 vCPUs (AMD EPYC)."]}}